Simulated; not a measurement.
{"material": "amorphous Si₁₃Se₆₈S₁₉", "family": "selector and phase-change alloys", "design": {"base": "Se", "second": "Si", "second_percent": 13, "third": "S", "third_percent": 19, "fourth": null, "fourth_percent": 0}, "nominal_atomic_percent": {"S": 19.0, "Se": 68.0, "Si": 13.0}, "method": "One cell of this glass, which learned potentials quenched from the melt and DFT then relaxed. One cell's values scatter about the glass's. The melts were cooled under a load, which was chosen to bring six trial glasses near their measured densities. So fast a quench leaves more disorder than a real glass has, and the composition may really crystallise or unmix. VASP then calculated the cells in r²SCAN+rVV10 at one k-point, without spin. A cell counts as relaxed if no force is over 0.15 eV/Å. A learned potential proposes how the ions follow a strain or a field, and directions in which it slides are pinned. That can leave one cell's modulus a fifth too high. The moduli are Voigt's averages, an upper bound. Neighbours are counted within 0.4 Å of the sum of their covalent radii but not across four-membered rings, and their means are over the atoms. The mean bond length averages each kind of bond's median. The formation energy is from the elements' crystals and molecules, whose runs had their own cutoff and k-meshes, with no correction. The electrons' responses are plain r²SCAN's. The spectrum is of independent electrons on a finer mesh, with the empty bands raised by HSE06's shift. Tauc's line is fitted where α is 100,000 to 400,000 per cm. The index is at 1550 nm, from that spectrum alone. The index leaves out the defects' absorption, below the Tauc gap or under 0.25 eV in r²SCAN. A nearly gapless cell's index can be a fifth from the others'.", "check_against_measurements": {"summary": "Against measurements on chalcogenide films and glasses, this method's mean error, and its root-mean-square error in a change, were: density 3% low and 4% (32 cases, and 1 with no value); Young's modulus 14% low and 20% (32 cases); index 7% high and 11% (18 cases); dielectric constant κ 4% high and 24% (8 cases, and 2 with no value); Tauc gap 22% low and 29% (27 cases). Over amorphous materials of all sorts, they were 1% high and 2% for 50 bond lengths, and 1% high and 13% for 53 coordination numbers. Between like materials the Tauc gap did no better than predicting no change. There were too few cases to judge dielectric constant κ. No formation energy or thermal conductivity was compared.", "properties": {"density": {"bar": "met", "least_change_taken_as_resolved": "10%"}, "Young's modulus": {"bar": "missed, with an error in a change of 20%, against a bar of 13% and 44% for predicting no change", "least_change_taken_as_resolved": "22%"}, "refractive index": {"bar": "missed, with an error in a change of 11%, against a bar of 3.5% and 22% for predicting no change", "least_change_taken_as_resolved": "13%"}, "mean bond length": {"bar": "missed, with an error in a change of 2.7% among films, against a bar of 2% and 22% for predicting no change", "least_change_taken_as_resolved": "4%"}, "mean coordination number": {"bar": "missed, with an error in a change of 13% (15% among films), against a bar of 10% and 69% for predicting no change", "least_change_taken_as_resolved": "17%"}}, "failed": {"Tauc gap, between like materials": "an error in a change of 29%, against a bar of 9% and 24% for predicting no change"}}, "atoms_in_the_cell": {"S": 19, "Se": 68, "Si": 13}, "density_g_per_cm3": 3.343, "youngs_modulus_gpa": 9.243, "mean_coordination": 2.26, "mean_bond_length_angstrom": 2.276, "formation_energy_ev_per_atom": -0.13, "static_dielectric_constant": 6.322, "refractive_index": 2.271, "tauc_gap_ev": 1.485, "bulk_modulus_gpa": 8.872, "shear_modulus_gpa": 3.484, "electronic_dielectric_constant": 5.253, "hse06_gap_between_levels_at_gamma_ev": 2.046, "failures": [], "structure_from_the_learned_potential": {"cubic_cell_side_angstrom": 14.535, "positions_angstrom": {"S": [[3.876, 8.059, 1.567], [11.237, 0.881, 9.483], [2.491, 13.302, 4.585], [4.263, 7.58, 7.797], [0.808, 14.428, 7.111], [11.321, 4.774, 7.057], [2.549, 2.202, 4.802], [10.198, 7.62, 7.861], [10.55, 4.738, 3.553], [11.405, 9.557, 14.345], [5.705, 10.877, 11.46], [7.454, 4.492, 9.971], [11.704, 5.274, 0.321], [7.477, 8.281, 10.6], [12.314, 10.749, 2.966], [4.124, 8.394, 9.694], [6.214, 12.66, 8.301], [4.882, 7.207, 12.922], [4.219, 0.387, 7.201]], "Se": [[2.474, 2.107, 12.276], [2.314, 5.294, 14.017], [6.84, 2.023, 5.768], [7.823, 0.975, 14.513], [1.466, 0.488, 13.682], [1.381, 1.79, 10.224], [8.599, 2.937, 11.265], [7.186, 6.303, 1.137], [1.587, 3.634, 6.284], [2.206, 11.681, 11.158], [13.242, 11.482, 12.256], [5.657, 13.998, 2.567], [7.886, 1.049, 10.091], [1.634, 9.017, 13.814], [14.137, 11.223, 5.813], [5.477, 7.441, 4.417], [12.089, 10.488, 8.901], [0.039, 12.726, 10.899], [1.42, 10.563, 2.634], [3.151, 13.543, 14.211], [10.773, 12.178, 7.824], [12.412, 3.037, 6.164], [3.726, 4.629, 10.69], [9.923, 12.394, 0.803], [0.105, 5.135, 8.714], [12.346, 0.935, 11.391], [10.909, 4.301, 9.154], [5.711, 3.53, 13.455], [11.108, 6.351, 2.184], [7.773, 9.338, 14.137], [7.818, 2.584, 1.756], [10.985, 13.305, 4.528], [14.283, 3.469, 10.383], [1.759, 8.052, 5.365], [12.015, 14.421, 2.716], [8.337, 3.811, 6.006], [12.077, 5.972, 10.401], [2.854, 11.296, 7.488], [3.717, 0.286, 1.671], [14.174, 4.137, 5.098], [6.555, 10.518, 7.828], [14.302, 13.932, 3.129], [9.82, 1.674, 13.501], [6.837, 10.649, 2.703], [5.581, 1.404, 10.54], [8.415, 7.753, 6.571], [1.324, 6.94, 9.578], [8.295, 4.857, 3.893], [9.15, 8.425, 4.431], [10.432, 6.868, 11.82], [13.786, 12.266, 14.521], [9.322, 11.358, 11.746], [10.027, 5.2, 13.454], [11.16, 14.259, 12.998], [8.742, 10.696, 4.123], [12.2, 13.99, 8.09], [5.215, 11.919, 3.724], [9.977, 0.266, 5.986], [4.556, 4.42, 2.435], [14.403, 7.793, 12.864], [0.632, 8.466, 3.37], [10.214, 9.223, 9.392], [8.115, 0.52, 4.518], [5.805, 6.016, 7.684], [4.833, 3.825, 7.634], [14.416, 8.46, 10.635], [3.369, 6.417, 4.925], [3.391, 13.56, 10.425]], "Si": [[4.102, 13.047, 8.27], [3.184, 7.377, 14.208], [14.172, 11.661, 3.544], [9.615, 10.652, 13.901], [7.556, 9.928, 11.962], [1.385, 12.529, 6.267], [5.247, 6.598, 2.324], [4.259, 5.163, 12.833], [5.549, 3.579, 9.802], [11.949, 11.319, 0.932], [2.509, 0.437, 5.937], [6.32, 4.18, 1.012], [5.919, 9.532, 9.811]]}}, "structure_relaxed_by_dft": {"cubic_cell_side_angstrom": 14.661, "positions_angstrom": {"S": [[3.943, 8.154, 1.589], [11.261, 0.818, 9.406], [2.524, 13.407, 4.653], [4.252, 7.645, 7.954], [0.774, 14.609, 7.107], [11.406, 4.688, 7.185], [2.621, 2.217, 4.87], [10.332, 7.647, 7.907], [10.562, 4.652, 3.607], [11.508, 9.634, 14.415], [5.793, 10.97, 11.536], [7.566, 4.507, 10.05], [11.597, 5.185, 0.341], [7.518, 8.359, 10.628], [12.467, 10.859, 2.919], [4.106, 8.415, 9.871], [6.149, 12.688, 8.383], [5.025, 7.297, 13.067], [4.191, 0.403, 7.319]], "Se": [[2.478, 2.134, 12.433], [2.386, 5.442, 14.088], [6.905, 2.05, 5.855], [7.88, 1.077, 14.594], [1.427, 0.521, 13.831], [1.5, 1.774, 10.312], [8.685, 2.972, 11.351], [7.265, 6.416, 1.174], [1.729, 3.642, 6.377], [2.161, 11.854, 11.277], [13.309, 11.627, 12.266], [5.678, 14.063, 2.564], [7.989, 1.068, 10.189], [1.828, 9.206, 13.869], [14.28, 11.327, 5.8], [5.576, 7.49, 4.466], [12.23, 10.531, 9.03], [0.013, 12.953, 11.013], [1.453, 10.738, 2.592], [3.061, 13.633, 14.324], [10.939, 12.179, 7.86], [12.608, 3.044, 6.321], [3.824, 4.679, 10.83], [10.039, 12.478, 0.73], [0.164, 5.132, 8.84], [12.368, 0.901, 11.327], [11.056, 4.27, 9.318], [5.834, 3.645, 13.573], [11.205, 6.231, 2.261], [7.878, 9.387, 14.185], [7.859, 2.615, 1.748], [11.004, 13.432, 4.47], [14.399, 3.309, 10.294], [1.875, 8.237, 5.317], [12.113, 14.506, 2.68], [8.259, 3.978, 6.096], [12.157, 5.9, 10.693], [2.726, 11.469, 7.654], [3.717, 0.185, 1.702], [14.382, 4.174, 5.285], [6.32, 10.549, 7.866], [14.393, 14.082, 3.167], [10.016, 1.714, 13.76], [6.914, 10.711, 2.711], [5.68, 1.434, 10.644], [8.524, 7.824, 6.684], [1.319, 6.898, 9.856], [8.311, 4.956, 3.976], [9.198, 8.484, 4.51], [10.453, 6.895, 11.943], [13.906, 12.31, 14.562], [9.43, 11.391, 11.793], [9.895, 5.301, 13.605], [11.203, 14.425, 12.99], [8.855, 10.746, 4.075], [12.286, 14.057, 8.07], [5.289, 11.977, 3.765], [10.053, 0.283, 5.958], [4.617, 4.518, 2.415], [14.604, 8.043, 13.109], [0.719, 8.619, 3.321], [10.355, 9.228, 9.472], [8.179, 0.653, 4.517], [5.814, 6.103, 7.746], [4.888, 3.901, 7.753], [14.549, 8.5, 10.824], [3.444, 6.545, 4.968], [3.453, 13.673, 10.601]], "Si": [[4.046, 13.187, 8.393], [3.305, 7.5, 14.32], [14.309, 11.793, 3.522], [9.718, 10.721, 13.966], [7.636, 9.991, 12.01], [1.353, 12.693, 6.304], [5.315, 6.697, 2.344], [4.367, 5.27, 12.956], [5.637, 3.619, 9.913], [12.075, 11.391, 0.868], [2.528, 0.436, 5.992], [6.414, 4.284, 1.018], [5.892, 9.584, 9.924]]}}, "run_times": ["melt and quench on a learned NEP in LAMMPS, and an anneal on PET-MAD-S 1.6, 6 runs (100 atoms): 1,001 to 1,300 s each on 4 vCPUs (AMD EPYC).", "r²SCAN+rVV10 relaxation in VASP, 6 runs (100 atoms): 644 to 3,595 s each on 16 vCPUs (AMD EPYC, Intel Xeon).", "r²SCAN response to a field in VASP, 4 runs (100 atoms): 1,930 to 2,475 s each on 16 vCPUs (AMD EPYC).", "r²SCAN+rVV10 force constants in VASP, 4 runs (100 atoms): 571 to 1,248 s each on 16 vCPUs (AMD EPYC, Intel Xeon).", "r²SCAN+rVV10 elastic constants in VASP, 6 runs (100 atoms): 1,049 to 1,525 s each on 16 vCPUs (AMD EPYC).", "HSE06 levels in VASP, 4 runs (100 atoms): 185 to 343 s each on 16 vCPUs (AMD EPYC).", "r²SCAN optical spectrum in VASP, 4 runs (100 atoms): 672 to 1,156 s each on 16 vCPUs (AMD EPYC)."]}